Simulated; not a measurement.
{"material": "amorphous Si₈₀Mg₂₀ oxynitride with 37% N", "family": "silicate, aluminate and oxynitride glasses", "design": {"Al": 0, "Mg": 20, "Sr": 0, "La": 0, "Y": 0, "Sc": 0, "Ta": 0, "Ti": 0, "nitrogen": 37}, "nominal_atomic_percent": {"Si": 31.76, "Mg": 7.94, "O": 37.99, "N": 22.31}, "method": "A learned potential (a NEP fitted to r²SCAN) cooled 16 melts of about 403 atoms from 4191 K at 7 K/ps in LAMMPS. Anions were kept from pairing in the melts, and any percentage of N in the name is of the anions. The densities and neighbours are the potential's, at 300 K, over the 16 that stayed amorphous. The mean coordination counts the anions around a cation, which lie within 2.7 Å of Mg and 2.1 Å of Si, or 0.1 Å more for nitrogen. The neighbours are counted in the same way. The rest are means over small cells, which the potential quenched faster. r²SCAN in the DFT code relaxed the atoms without spin, in a cell whose volume the potential had set, and HSE06 was run on the result. A gap lies between a cell's highest filled and lowest empty levels at Γ, so tail and defect states count. The formation energy is from the elements' crystals and O₂ and N₂ molecules, with no correction. The quench is many orders of magnitude faster than any real melt's, and the glass has no hydrogen or pores, so a deposited film may be denser or lighter. This composition may crystallise, unmix or lose nitrogen when it is really melted.", "check_against_measurements": {"summary": "This method's density was compared with 56 measurements on bulk silicate, aluminate and oxynitride glasses, of which 23 were new after the potential's last refit. It was 4% low on average and 11% low at worst, in the only glass with Ta, and a change between two glasses was off by 3.7% (root mean square). Only one glass had Ti, and every one with nitrogen also had Mg, Sr, Sc, Y or La. The number density is the same quantity over the known mean mass, so it has the same errors. No deposited film was compared, and nor was any gap, formation energy or coordination number.", "properties": {"density": {"bar": "met", "least_change_taken_as_resolved": "8%"}, "number density": {"bar": "met", "least_change_taken_as_resolved": "8%"}}}, "density_g_per_cm3": {"mean": 2.676, "standard_error": 0.008}, "atoms_per_nm3": {"mean": 80.374, "standard_error": 0.243}, "mean_coordination": {"mean": 4.139, "standard_error": 0.008}, "formation_energy_ev_per_atom": {"mean": -2.136, "standard_error": 0.007}, "r2scan_gap_ev": {"mean": 3.442, "standard_error": 0.141}, "hse06_gap_ev": {"mean": 4.365, "standard_error": 0.145}, "each_glass_density_g_per_cm3": [2.665, 2.654, 2.687, 2.674, 2.753, 2.661, 2.686, 2.622, 2.65, 2.681, 2.699, 2.674, 2.693, 2.727, 2.644, 2.651], "neighbours": {"Mg": {"O": {"number": 3.213, "distance_angstrom": 2.12}, "N": {"number": 1.465, "distance_angstrom": 2.193}}, "Si": {"O": {"number": 2.145, "distance_angstrom": 1.647}, "N": {"number": 1.859, "distance_angstrom": 1.73}}}, "small_cells": {"asked": 6, "relaxed": 6, "with_hse06": 6, "whose_relaxation_ended_early": 0, "with_crystalline_order": 0}, "run_times": ["a learned potential's quench at 7 K/ps in LAMMPS, 4 melts to a run, 4 runs (403 atoms): 4,484 to 4,550 s each on 4 vCPUs (AMD EPYC).", "a learned potential's quench of 6 small cells in LAMMPS (81 atoms): 314 s on 4 vCPUs (AMD EPYC).", "r²SCAN relaxation, 6 runs (80 to 81 atoms): 15 to 28 s each on 16 vCPUs (AMD EPYC, Intel Xeon).", "r²SCAN single point, 6 runs (80 to 81 atoms): 6 to 10 s each on 16 vCPUs (AMD EPYC, Intel Xeon).", "HSE06 single point, 6 runs (80 to 81 atoms): 12 to 23 s each on 16 vCPUs (AMD EPYC, Intel Xeon)."]}